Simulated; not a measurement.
{"formula": "C20H24CuN18O8", "space_group": "P-1", "property": "band gap and magnetic moments under pressure", "method": {"name": "r²SCAN+rVV10, from cells of slightly less and more volume with the shape and atoms relaxed, at 0 K", "program": "dft", "known_error": "In our tests of r²SCAN on nine mostly stiff crystals without moments, the gap's dE/d ln V was on average 1.0 eV from the measured one and its dE/dP 7 meV per GPa, though a soft crystal's error per GPa can be many times that, and those tests say nothing of a magnet's slopes."}, "notes": ["Its molecules, chains or layers are only weakly bound to one another, so the modulus, and any slope per GPa, is rough.", "The remaining notes are on the crystal's structure and ground state.", "Without a U, the gap in r²SCAN+rVV10 of a compound with moments on an open d shell can be several times too narrow.", "r²SCAN+rVV10 can choose the wrong magnetic order, or give one to a crystal that really has none."], "caution": "Some of these results are doubtful; see the notes after them.", "values": {"gap_slope_with_pressure_meV_per_GPa": 9.1, "gap_slope_with_log_volume_eV": -0.17, "least_direct_gap_slope_with_log_volume_eV": -0.21, "log_moment_slope_with_log_volume": null, "hydrostatic_bulk_modulus_GPa": 18.5}, "structure": {"cell": {"a": 7.737, "b": 9.461, "c": 10.692, "alpha": 76.54, "beta": 67.53, "gamma": 71.57}, "sites": [["Cu", "1a", 0, 0, 0], ["C", "2i", 0.1268, 0.5048, 0.6436], ["C", "2i", 0.1617, 0.3778, 0.5845], ["C", "2i", 0.2056, 0.6234, 0.5667], ["C", "2i", 0.2335, 0.8099, 0.1796], ["C", "2i", 0.2769, 0.3685, 0.4485], ["C", "2i", 0.3029, 0.2368, 0.3816], ["C", "2i", 0.3252, 0.613, 0.4312], ["C", "2i", 0.3619, 0.485, 0.3732], ["C", "2i", 0.4014, 0.8426, 0.821], ["C", "2i", 0.4189, 0.7364, 0.3472], ["O", "2i", 0.0637, 0.2399, 0.9252], ["O", "2i", 0.2255, 0.5497, 0.9212], ["O", "2i", 0.3058, 0.4792, 0.1046], ["O", "2i", 0.3774, 0.3184, 0.966], ["N", "2i", 0.1707, 0.9402, 0.1124], ["N", "2i", 0.2108, 0.9651, 0.7072], ["N", "2i", 0.2099, 0.0474, 0.1536], ["N", "2i", 0.2237, 0.9256, 0.8341], ["N", "2i", 0.3027, 0.4497, 0.9976], ["N", "2i", 0.2945, 0.9864, 0.2425], ["N", "2i", 0.3101, 0.838, 0.2606], ["N", "2i", 0.373, 0.9092, 0.6194], ["N", "2i", 0.4943, 0.8323, 0.6886], ["H", "2i", 0.0431, 0.6863, 0.0205], ["H", "2i", 0.0399, 0.5094, 0.7502], ["H", "2i", 0.1021, 0.2845, 0.6453], ["H", "2i", 0.1762, 0.249, 0.9396], ["H", "2i", 0.1782, 0.7226, 0.6127], ["H", "2i", 0.2277, 0.7006, 0.1689], ["H", "2i", 0.2346, 0.2717, 0.3032], ["H", "2i", 0.2421, 0.1494, 0.4555], ["H", "2i", 0.4265, 0.8078, 0.4105], ["H", "2i", 0.4586, 0.4759, 0.2688], ["H", "2i", 0.4662, 0.791, 0.8998], ["H", "2i", 0.4364, 0.3095, 0.7211]], "relaxed_in": "r²SCAN+rVV10", "starting_structure": "a measured one from the Crystallography Open Database"}, "ground_state": {"method": "r²SCAN+rVV10", "program": "dft", "energy_above_hull_meV_per_atom": 383, "band_gap_eV": 1.59, "magnetic_order": "ferromagnetic", "kind_of_order_is_decided_in_this_method": false}, "notes_on_the_results": {"notes": ["With 2% less and more volume (steps of 0.02 in ln V), and the shape and atoms relaxed, in the same magnetic order, the pressure changes by +0.40 and −0.34 GPa, which is a bulk modulus of 18.5 GPa. Each 1% of volume changes a by 0.51%, b by 0.33% and c by 0.19%, and the angles too.", "The r²SCAN+rVV10 gap changes by +4 meV when squeezed and by −3 meV when stretched, so dE/d ln V is −0.17 eV and dE/dP is 9.1 meV per GPa.", "The least direct gap changes by +4 meV when squeezed and by −4 meV when stretched, so its dE/d ln V is −0.21 eV and its dE/dP is 11.1 meV per GPa.", "The moments are too weak for a slope, at 0.016 μB per atom. From the squeezed cell to the stretched one, the integral of the spin density's size is 0.016, 0.016 and 0.016 μB per atom.", "A slope of under 1 eV in the volume is within the method's error, so even its sign is unsure.", "The remaining notes are on the crystal's structure and ground state.", "Its volume ends 5% smaller than in the measured structure from which it began. The calculation leaves out thermal and zero-point expansion.", "The magnetic order is undecided, since the lowest states are too close to rank with confidence. The spins lie 7.7 Å or more apart and hardly couple, so they would be paramagnetic at all but the lowest temperatures."]}, "run_times": {"this_property": ["r²SCAN+rVV10 relaxation in a fixed cell, 11 runs (71 atoms, 60 k-points, spin-polarised): from 77 s (1 step) to 6.4 min (10 steps) on 16 vCPUs (AMD EPYC), summing to 39 min.", "r²SCAN+rVV10 single point with band energies, 3 runs (71 atoms, 60 k-points, spin-polarised): from 47 s to 90 s (both of those: bands at 66 k-points) on 16 vCPUs (AMD EPYC), summing to 3.4 min.", "Together these used 11 vCPU-hours."]}}